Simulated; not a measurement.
{"formula": "Y2ScIn", "space_group": "P4/mmm", "property": "magnetic ground state among collinear orders", "method": {"name": "r²SCAN", "program": "dft", "known_error": "On metals with no moment on V to Ni or in an f shell in our tests, it told rightly whether a magnet has a net moment or is an antiferromagnet in 4 of 7, gave moments to 7 of 18 that have no magnetic order, and made weak magnets' moments several times too large. Its competing phases and elements may have used any of our builds. Put on one zero, their energies agreed within 0.13 meV per atom in nine of ten, but about one magnetic run in fifty ended in another state."}, "notes": ["The moments are spins alone, and a site's is that within a sphere whose radius is about 0.4 of its atom's shortest bond.", "The polarisation is averaged over about 0.1 eV.", "r²SCAN can give a metal moments that are too large, or that the real one lacks, and can choose the wrong order."], "caution": "Some of these results are doubtful; see the notes after them.", "values": {"magnetic_order": "ferromagnetic", "kind_of_order_is_decided_in_this_method": false, "net_moment_μB_per_formula_unit": 1.81, "magnetisation_T": 0.19, "site_moments_μB": {"Y": 0.35, "Sc": 0.62, "In": -0.08}, "spin_polarisation_at_fermi_level_percent": 68, "list_of_orders": [{"order": "parallel spins", "energy_meV_per_magnetic_atom": 0}, {"order": "spins opposed in all of the Sc–Sc pairs at 4.68 Å (no moment on Y and 0.7 μB on Sc)", "energy_meV_per_magnetic_atom": 1.3}, {"order": "spins opposed in all of the Sc–Sc pairs at 4.68 Å (no moment on Y)", "energy_meV_per_magnetic_atom": 1.3}]}, "structure": {"cell": {"a": 4.811, "c": 4.688}, "sites": [["Y", "2e", 0, 0.5, 0.5], ["Sc", "1a", 0, 0, 0], ["In", "1c", 0.5, 0.5, 0]], "relaxed_in": "r²SCAN", "starting_structure": "a calculated one from the Alexandria database"}, "ground_state": {"method": "r²SCAN", "program": "dft", "energy_above_hull_meV_per_atom": 42}, "notes_on_the_results": {"notes": ["By their coarse meshes of k-points, the list's energies can be several meV off.", "The magnetic order is undecided, since the lowest states are too close to rank with confidence. One of them has opposed spins and no net moment, and the values are for another.", "This is the lowest state found from ten collinear starts. The list's distances and energies, per Y or Sc atom, are from rougher runs with fewer k-points, on the structure relaxed from parallel spins. With the full k-points, and relaxed only where that promised a gain, the best other state lies 2.4 meV per Y or Sc atom higher. The list leaves out further states, from +17.8 up."]}}